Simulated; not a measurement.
{"formula": "La6SbAs2P3", "space_group": "C2/m", "property": "Bader charges", "method": {"name": "r²SCAN+rVV10, with Bader's analysis of the density", "program": "our DFT code", "known_error": "In our tests on over 100 crystals, our DFT code's and VASP's mean charges of an element differed by 0.01 e in the median, and by about 0.3 e at most, in perchlorates, where our DFT code's match a calculation with all the electrons."}, "notes": ["Sites are numbered by element in the order of the structure's list, and are given only where an element's atoms differ by 0.05 e or more.", "A Bader charge is not an oxidation state: in a salt it's usually smaller, and in an alloy it also counts how the atoms share the space.", "Our own script averages the atoms' charges, and gives any maximum of the density on a bond between two like atoms of a non-metal or metalloid to those atoms.", "Electrons between the atoms, as in an electride, count as an atom's unless the density has a maximum there.", "The values leave out spin–orbit coupling."], "caution": "The crystal's structure or ground state is in some doubt; see the notes after the results.", "values": {"mean_charges_e": {"La": 1.68, "Sb": -1.53, "As": -1.67, "P": -1.74}, "charges_of_unlike_sites_e": {"La1": 1.7, "La2": 1.68, "La3": 1.65}, "mean_basin_volumes_Å3": {"La": 23.0, "Sb": 41.1, "As": 36.1, "P": 33.9}}, "structure": {"cell": {"a": 19.029, "b": 4.358, "c": 8.744, "beta": 103.35}, "sites": [["La", "4i", 0.1663, 0, 0.586], ["La", "4i", 0.172, 0, 0.0834], ["La", "4i", 0.4991, 0, 0.264], ["Sb", "2a", 0, 0, 0], ["As", "4i", 0.3328, 0, 0.6654], ["P", "2c", 0, 0, 0.5], ["P", "4i", 0.3336, 0, 0.1681]], "relaxed_in": "r²SCAN+rVV10", "starting_structure": "a calculated one from the Alexandria database"}, "ground_state": {"method": "r²SCAN+rVV10", "program": "our DFT code", "energy_above_hull_meV_per_atom": 22, "magnetic_order": "none"}, "notes_on_the_results": {"notes": ["The remaining notes are on the crystal's structure and ground state.", "The ground state's bands, in r²SCAN+rVV10, touch or overlap only slightly, and that functional can close a real gap."]}, "run_times": {"this_property": ["Our DFT code, r²SCAN+rVV10 single point with Bader charges (12 atoms, 288 k-points): 30 s on 16 vCPUs (AMD EPYC)."]}}